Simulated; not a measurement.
{"formula": "CaSnO3", "space_group": "Cmcm", "property": "shifts of the vibrations at Γ with pressure", "method": {"name": "harmonic modes at Γ, from force constants by perturbation theory in r²SCAN, in cells with 2% less and more volume, with the shape and atoms relaxed", "program": "The DFT code, with our own scripts for the modes and their slopes", "known_error": "In our tests on 14 insulators without moments, half of 62 measured slopes, all under 10 cm⁻¹ per GPa, were met within 0.4, and nine in ten within 1.1."}, "notes": ["A Grüneisen parameter is −d ln ν/d ln V, and a slope is that times the frequency over the bulk modulus, both at zero pressure and 0 K.", "In our tests, two codes' Grüneisen parameters differed by up to 0.15 for lines above 170 cm⁻¹, and mostly by up to 0.4 for those from 90 to 150, and none under 90 was compared. For a line near 90 cm⁻¹ that pressure softens fast, they were −5.9 and −4.4.", "Polar modes are taken at their transverse frequencies.", "The values leave out spin–orbit coupling.", "The remaining notes are on the crystal's structure and ground state.", "The gap in r²SCAN is typically 20 to 30% too narrow, by our tests."], "structure": {"cell": {"a": 3.124, "b": 10.351, "c": 7.534}, "sites": [["Ca", "4c", 0, 0.2571, 0.25], ["Sn", "4a", 0, 0, 0], ["O", "4c", 0, 0.9218, 0.25], ["O", "8f", 0, 0.3699, 0.5558]], "relaxed_in": "r²SCAN", "starting_structure": "a calculated one from the Open Quantum Materials Database"}, "values": {"highest_mode_slope_cm-1_per_GPa": 6.2, "highest_mode_gruneisen_parameter": 1.32, "least_gruneisen_parameter_of_modes_from_50_cm-1": 0.7, "modes": [{"frequency_cm-1": 90, "symmetry": "Au", "allowed_in": "neither Raman nor infrared", "gruneisen_parameter": 0.7, "slope_cm-1_per_GPa": 0.4, "kinetic_energy_and_motion": "Sn 87%"}, {"frequency_cm-1": 151, "symmetry": "B1g", "allowed_in": "Raman", "gruneisen_parameter": 2.3, "slope_cm-1_per_GPa": 2.4, "kinetic_energy_and_motion": "Ca 89%"}, {"frequency_cm-1": 154, "symmetry": "B3u", "allowed_in": "infrared", "gruneisen_parameter": 1.9, "slope_cm-1_per_GPa": 1.9, "kinetic_energy_and_motion": "Ca 65%, Sn 28%"}, {"frequency_cm-1": 157, "symmetry": "B1u", "allowed_in": "infrared", "gruneisen_parameter": 0.7, "slope_cm-1_per_GPa": 0.7, "kinetic_energy_and_motion": "Sn 70%, O 26%"}, {"frequency_cm-1": 182, "symmetry": "B1u", "allowed_in": "infrared", "gruneisen_parameter": 3.33, "slope_cm-1_per_GPa": 4.1, "kinetic_energy_and_motion": "Ca 76%, Sn 20%"}, {"frequency_cm-1": 226, "symmetry": "B3g", "allowed_in": "Raman", "gruneisen_parameter": 2.13, "slope_cm-1_per_GPa": 3.2, "kinetic_energy_and_motion": "Ca 89%"}, {"frequency_cm-1": 227, "symmetry": "Ag", "allowed_in": "Raman", "gruneisen_parameter": 2.31, "slope_cm-1_per_GPa": 3.5, "kinetic_energy_and_motion": "Ca 83%, O 17%"}, {"frequency_cm-1": 231, "symmetry": "B2u", "allowed_in": "infrared", "gruneisen_parameter": 1.36, "slope_cm-1_per_GPa": 2.1, "kinetic_energy_and_motion": "Sn 83%, O 16%"}, {"frequency_cm-1": 286, "symmetry": "B1u", "allowed_in": "infrared", "gruneisen_parameter": 0.99, "slope_cm-1_per_GPa": 1.9, "kinetic_energy_and_motion": "O 75%, Sn 24%"}, {"frequency_cm-1": 288, "symmetry": "B3g", "allowed_in": "Raman", "gruneisen_parameter": 1.49, "slope_cm-1_per_GPa": 2.9, "kinetic_energy_and_motion": "O 92%"}, {"frequency_cm-1": 288, "symmetry": "B2u", "allowed_in": "infrared", "gruneisen_parameter": 2.0, "slope_cm-1_per_GPa": 3.9, "kinetic_energy_and_motion": "Ca 71%, O 23%"}, {"frequency_cm-1": 318, "symmetry": "B3u", "allowed_in": "infrared", "gruneisen_parameter": 1.1, "slope_cm-1_per_GPa": 2.4, "kinetic_energy_and_motion": "O 79%, Ca 16%"}, {"frequency_cm-1": 328, "symmetry": "Ag", "allowed_in": "Raman", "gruneisen_parameter": 1.17, "slope_cm-1_per_GPa": 2.6, "kinetic_energy_and_motion": "O 84%, Ca 16%"}, {"frequency_cm-1": 336, "symmetry": "B1g", "allowed_in": "Raman", "gruneisen_parameter": 0.72, "slope_cm-1_per_GPa": 1.6, "kinetic_energy_and_motion": "O 90%"}, {"frequency_cm-1": 382, "symmetry": "B2g", "allowed_in": "Raman", "gruneisen_parameter": 2.1, "slope_cm-1_per_GPa": 5.4, "kinetic_energy_and_motion": "O 100%; stretches Sn–O"}, {"frequency_cm-1": 388, "symmetry": "B1g", "allowed_in": "Raman", "gruneisen_parameter": 2.03, "slope_cm-1_per_GPa": 5.3, "kinetic_energy_and_motion": "O 99%; stretches Sn–O"}, {"frequency_cm-1": 403, "symmetry": "B2u", "allowed_in": "infrared", "gruneisen_parameter": 0.74, "slope_cm-1_per_GPa": 2.0, "kinetic_energy_and_motion": "O 62%, Sn 29%"}, {"frequency_cm-1": 404, "symmetry": "Au", "allowed_in": "neither Raman nor infrared", "gruneisen_parameter": 1.78, "slope_cm-1_per_GPa": 4.8, "kinetic_energy_and_motion": "O 87%; stretches Sn–O"}, {"frequency_cm-1": 421, "symmetry": "B1u", "allowed_in": "infrared", "gruneisen_parameter": 1.44, "slope_cm-1_per_GPa": 4.1, "kinetic_energy_and_motion": "O 77%, Sn 23%; stretches Sn–O"}, {"frequency_cm-1": 425, "symmetry": "B3u", "allowed_in": "infrared", "gruneisen_parameter": 1.51, "slope_cm-1_per_GPa": 4.3, "kinetic_energy_and_motion": "O 91%; stretches Sn–O"}, {"frequency_cm-1": 450, "symmetry": "B2u", "allowed_in": "infrared", "gruneisen_parameter": 1.0, "slope_cm-1_per_GPa": 3.0, "kinetic_energy_and_motion": "O 89%"}, {"frequency_cm-1": 456, "symmetry": "Ag", "allowed_in": "Raman", "gruneisen_parameter": 1.03, "slope_cm-1_per_GPa": 3.2, "kinetic_energy_and_motion": "O 99%"}, {"frequency_cm-1": 508, "symmetry": "B3g", "allowed_in": "Raman", "gruneisen_parameter": 0.98, "slope_cm-1_per_GPa": 3.4, "kinetic_energy_and_motion": "O 99%; stretches Sn–O"}, {"frequency_cm-1": 522, "symmetry": "B2u", "allowed_in": "infrared", "gruneisen_parameter": 1.19, "slope_cm-1_per_GPa": 4.2, "kinetic_energy_and_motion": "O 86%; stretches Sn–O"}, {"frequency_cm-1": 567, "symmetry": "Ag", "allowed_in": "Raman", "gruneisen_parameter": 0.98, "slope_cm-1_per_GPa": 3.8, "kinetic_energy_and_motion": "O 100%; stretches Sn–O"}, {"frequency_cm-1": 639, "symmetry": "B1u", "allowed_in": "infrared", "gruneisen_parameter": 1.64, "slope_cm-1_per_GPa": 7.1, "kinetic_energy_and_motion": "O 95%; stretches Sn–O"}, {"frequency_cm-1": 694, "symmetry": "B3g", "allowed_in": "Raman", "gruneisen_parameter": 1.32, "slope_cm-1_per_GPa": 6.2, "kinetic_energy_and_motion": "O 98%; stretches Sn–O"}], "bulk_modulus_GPa": 148, "percent_change_of_axes_for_1_percent_of_volume": {"a": 0.3, "b": 0.42, "c": 0.28}}, "measured": ["Measured on CaSnO3 (GdFeO3-type perovskite, Pnma): bulk modulus 163 GPa (isothermal, from high-pressure compression).", "Measured on CaSnO3 (Pnma): bulk modulus 162.6 GPa (single crystal, single-crystal X-ray diffraction under pressure).", "Measured on CaSnO3 (Pnma): bulk modulus 167.2 GPa (powder, ultrasonic interferometry)."], "ground_state": {"method": "r²SCAN", "program": "dft", "energy_above_hull_meV_per_atom": 33, "magnetic_order": "none"}, "notes_on_the_results": {"notes": ["A separate calculation of its harmonic spectrum, by frozen waves, found no imaginary mode at its own wavevectors.", "The remaining notes are on the crystal's structure and ground state.", "The crystal lies 33 meV per atom above another structure of this formula, a measured one (COD 9015404) in space group Pnma."]}, "run_times": {"this_property": ["r²SCAN relaxation in a fixed cell, 6 runs (10 atoms, 324 k-points): from 6 s (1 step) to 14 s (4 steps) on 16 vCPUs (AMD EPYC), summing to 58 s.", "r²SCAN DFPT Γ-point phonons with their ground state, 3 runs (10 atoms, 96 k-points): 25 to 37 s each on 16 vCPUs (Intel Xeon), summing to 91 s.", "Together these used 40 vCPU-minutes."]}}